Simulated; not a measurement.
{"formula": "CaMgAgAu", "space_group": "F-43m", "property": "Bader charges", "method": {"name": "r²SCAN, with Bader's analysis of the density", "program": "our DFT code", "known_error": "In our tests on over 100 crystals, our DFT code's and VASP's mean charges of an element differed by 0.01 e in the median, and by about 0.3 e at most, in perchlorates, where our DFT code's match a calculation with all the electrons."}, "notes": ["A Bader charge is not an oxidation state: in a salt it's usually smaller, and in an alloy it also counts how the atoms share the space.", "Our own script averages the atoms' charges, and gives any maximum of the density on a bond between two like atoms of a non-metal or metalloid to those atoms.", "Electrons between the atoms, as in an electride, count as an atom's unless the density has a maximum there.", "The values leave out spin–orbit coupling."], "structure": {"cell": {"a": 6.957}, "sites": [["Ca", "4a", 0, 0, 0], ["Mg", "4b", 0.5, 0.5, 0.5], ["Ag", "4c", 0.25, 0.25, 0.25], ["Au", "4d", 0.75, 0.75, 0.75]], "relaxed_in": "r²SCAN", "starting_structure": "a calculated one from the Alexandria database"}, "values": {"mean_charges_e": {"Ca": 1.37, "Mg": 1.48, "Ag": -1.08, "Au": -1.77}, "mean_basin_volumes_Å3": {"Ca": 12.9, "Mg": 7.6, "Ag": 29.0, "Au": 34.7}}, "ground_state": {"method": "r²SCAN", "program": "our DFT code", "energy_above_hull_meV_per_atom": 68, "magnetic_order": "none"}, "run_times": {"this_property": ["Our DFT code, r²SCAN single point with Bader charges (4 atoms, 14×14×14 k-mesh): 15 s on 4 vCPUs (AMD EPYC)."]}}